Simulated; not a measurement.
{"formula": "BaSi2P2", "space_group": "P4_2mc", "property": "second-order optical susceptibility", "method": {"name": "r²SCAN perturbation theory to third order, for the electrons at low frequency with the ions held", "program": "The DFT code, with our own scripts for the figures over directions", "known_error": "In our tests on CdTe, ZnGeP₂, GaAs and ZnO, whose gaps in r²SCAN are under 1.5 eV, the largest entries were 1.2, 1.2, 1.35 and 3.2 times those measured with infrared light (ZnO's by Zu et al., arXiv:2304.14532), and a smaller entry was far rougher."}, "notes": ["The response has local fields but no excitons, and keeps r²SCAN's own gap, which is about 1.0 eV on its k-mesh, though a mesh can miss the band edges.", "d is half of χ⁽²⁾, in Voigt's notation with x, y and z along a, b and c. Symmetry, and Kleinman's at low frequency, gives the entries that aren't listed, and all change sign in the inverted crystal.", "A powder's d is Kurtz and Perry's root mean square over orientations, which ignores phase matching. The largest d is a size, without its sign."], "structure": {"cell": {"a": 7.509, "c": 8.347}, "sites": [["Ba", "2a", 0, 0, 0], ["Ba", "2c", 0, 0.5, 0.0302], ["Si", "4e", 0.1671, 0.5, 0.6136], ["Si", "4e", 0.3347, 0.5, 0.3704], ["P", "8f", 0.2382, 0.257, 0.7578]], "relaxed_in": "r²SCAN", "starting_structure": "a guess, made by putting other elements into another crystal's structure, and relaxing or resizing it with learned potentials"}, "values": {"powder_d_pm_per_V": 29.6, "largest_d_with_pump_and_harmonic_polarised_alike_pm_per_V": 58.0, "light_polarised_for_that_d": "along c", "d_pm_per_V": {"d33": 58.0, "d31": 10.9}, "refractive_indices_for_light_polarised": {"across c": 3.163, "along c": 3.016}, "miller_ratio_pm_per_V": 0.045}, "ground_state": {"method": "r²SCAN", "program": "dft", "energy_above_hull_meV_per_atom": 0, "magnetic_order": "none"}, "notes_on_the_results": {"notes": ["Miller's ratio is the powder's d over the cube of the mean linear susceptibility. The run bounds its own numerical error at 0.02 pm/V in an entry of d.", "The remaining notes are on the crystal's structure and ground state.", "At its size, the gap in r²SCAN is typically 20 to 40% too narrow, by our tests, and can be under half the real one."]}, "run_times": {"this_property": ["r²SCAN DFPT Raman tensors and χ⁽²⁾ with their ground state (20 atoms, 3×3×3 k-mesh, 294-point k-mesh for the density and further k-points of its own for the field's response): 5.3 min on 16 vCPUs (AMD EPYC)."]}}